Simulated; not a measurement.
{"property": "segregation of a dopant, solute or vacancy to a planar fault", "host": "Re", "host_structure": "hcp", "fault": "I2 stacking fault on (0 0 0 1)", "guest": "Pb on a site of Re", "series": ["Guests on sites of Re at the I2 stacking fault on (0 0 0 1) in hcp Re"], "definition": "A segregation energy is that of the cell with the guest at a site, less that with it at the reference, 12.3 Å from the fault's middle. A negative one means that the fault binds the guest.", "method": "r²SCAN, with plane waves and PAW, in a fixed periodic cell of 144 sites, in which the faults lie 27 Å apart and the guest 9.6 Å from its images. The learned potential PET-MAD, which knows no charge, relaxed 15 starts, with the guest or its neighbours pushed off each site. r²SCAN relaxed every atom, from each ideal site, keeping each start's symmetry. The plane waves faded out smoothly about a cutoff of 420 eV, with Gaussian smearing of 0.2 eV, and energies are taken to zero width. It was relaxed on 4×4×1 k-points, and its energy is on 7×7×2. The DFT code's search for lower electronic states ran on each final structure, on the coarser mesh, and included magnetic ones. PBEsol and RPBE repeated the main sites as single points on r²SCAN's structures, at 330 and 330 eV. The structures were scaled by 0.997 for PBEsol and 1.009 for RPBE, which brings the pure host to that functional's own volume. There is no spin–orbit coupling, and no vibration or temperature. Neighbours are listed out to 3.34 Å, or to 1.22 times the nearest one's distance if that is more.", "known_errors": "No segregation energy has been checked directly. The changes that they imply in an intrinsic fault's energy missed their check against four measured alloys of Cu and Ag, with 5 to 10% of solute: all fell, as measured, but the median error was 75% (8 mJ/m²), and the three of Cu fell too far. Wider or longer cells, or denser k-meshes, moved the energies of ten substitutional solutes in nonmagnetic elemental metals by 0.005 eV (5%) on average, and at most by 0.02. Larger cells weren't tried in compounds. A search with three times the starts and no symmetry changed one of 13 cases drawn at random, none of them an interstitial, by over 0.01 eV. That was Ni in TiN, by 0.06, which can leave its site in several directions. A metal's expansion is an estimate, corrected by the finer mesh's stress and a guessed stiffness, and can differ by 0.05 Å from its relaxed structure's.", "doubts": ["Some of these results are doubtful; see the notes after them."], "segregation_energy_on_the_site_nearest_the_fault's_middle_eV": {"r2SCAN": -0.123, "PBEsol": -0.109, "RPBE": -0.163}, "agreement": "The methods agree on the sign. They span 0.054, or 41% of their mean size.", "sites": [{"height_ang": -1.11, "segregation_energy_eV": {"r2SCAN": -0.123, "PBEsol": -0.109, "RPBE": -0.163}, "r2SCAN": {"without_the_guest": {"stacking": "cubic", "neighbours_ang": "3 Re at 2.731, 9 Re at 2.759", "bader_charge_e": -0.03}, "neighbours_ang": "9 Re at 2.872, 3 Re at 2.876", "move_off_the_site_ang": 0.02, "bader_charge_e": 0.12, "segregation_on_the_coarser_mesh_eV": -0.088}}, {"height_ang": -3.36, "segregation_energy_eV": {"r2SCAN": -0.087, "PBEsol": -0.101, "RPBE": -0.112}, "r2SCAN": {"without_the_guest": {"stacking": "hexagonal", "neighbours_ang": "3 Re at 2.728, 9 Re at 2.759", "bader_charge_e": 0.03}, "neighbours_ang": "6 Re at 2.830, 3 Re at 2.856, 3 Re at 2.862", "move_off_the_site_ang": 0.03, "bader_charge_e": 0.08, "segregation_on_the_coarser_mesh_eV": -0.048}}, {"height_ang": -5.58, "segregation_energy_eV": {"r2SCAN": 0.139}, "r2SCAN": {"without_the_guest": {"stacking": "hexagonal", "neighbours_ang": "3 Re at 2.728, 3 Re at 2.749, 6 Re at 2.759", "bader_charge_e": 0.0}, "neighbours_ang": "9 Re at 2.830, 3 Re at 2.837", "move_off_the_site_ang": 0.03, "bader_charge_e": 0.04, "segregation_on_the_coarser_mesh_eV": 0.174}}, {"height_ang": -10.04, "segregation_energy_eV": {"r2SCAN": 0.039}, "r2SCAN": {"without_the_guest": {"stacking": "hexagonal", "neighbours_ang": "3 Re at 2.735, 3 Re at 2.747, 6 Re at 2.759", "bader_charge_e": 0.0}, "neighbours_ang": "6 Re at 2.829, 4 Re at 2.835, 2 Re at 2.841", "move_off_the_site_ang": 0.01, "bader_charge_e": 0.04, "segregation_on_the_coarser_mesh_eV": 0.059}}, {"height_ang": -12.28, "role": "the reference", "stands_at_eV": 0.0, "r2SCAN": {"without_the_guest": {"stacking": "hexagonal", "neighbours_ang": "3 Re at 2.735, 3 Re at 2.747, 6 Re at 2.759", "bader_charge_e": 0.0}, "neighbours_ang": "6 Re at 2.828, 4 Re at 2.837, 2 Re at 2.841", "move_off_the_site_ang": 0.01, "bader_charge_e": 0.04}}], "change_in_the_fault's_energy_for_each_percent_of_those_sites_mJ_per_m2": {"about": "It's an estimate for dilute guests spread at random, with no segregation. One part sums the energies on the 6 atomic planes of Re nearest the fault, and is uncertain by about 5.7, from the reference alone. The other is from the clean fault's energies in the DFT code under biaxial strains of ±2%, as each per cent changes the lattice by +0.148%, taken as alike along all axes.", "r2SCAN": -4.0, "its_parts": {"from_the_sites": -3.5, "from_the_lattice": -0.5}}, "relaxation_volume_at_the_reference_from_the_cell's_pressure_r2SCAN_ang3": 6.5, "clean_fault_r2SCAN": {"energy_mJ_per_m2": 201, "expansion_along_the_normal_ang": 0.01, "volume_for_each_site_ang3": 14.71}, "perfect_crystal_r2SCAN": {"space_group": "P6_3/mmc (194)", "unstrained_cell_to_which_the_indices_refer": {"a_ang": 2.759, "b_ang": 2.759, "c_ang": 4.461, "alpha": 90.0, "beta": 90.0, "gamma": 120.0}, "bulk_modulus_at_fixed_shape_and_sites_GPa": 387}, "structures_r2SCAN": {"about": "The atoms are those nearest the guest, in Å from it, with z along the fault's normal.", "cell_ang": [[8.276, -4.778, 0.0], [0.0, 9.557, 0.0], [-1.379, -0.796, 26.776]], "at_a_height_of_-1.11_ang": ["Pb 0.000 0.000 0.000", "Re 1.432 -2.486 -0.050", "Re -1.437 2.483 -0.050", "Re 1.434 2.487 -0.054", "Re 2.871 -0.002 -0.054", "Re -1.399 -0.808 -2.374", "Re 0.001 1.617 -2.375", "Re 1.401 -0.807 -2.375", "Re -0.003 -1.671 2.337", "Re -1.449 0.833 2.337", "Re -1.440 -2.488 -0.051", "Re -2.875 -0.003 -0.051", "Re 1.447 0.836 2.343", "Re -2.719 -1.570 2.175", "Re 2.718 -1.569 2.176", "Re 0.000 3.138 2.176", "Re 0.000 -3.169 -2.262", "Re -2.744 1.585 -2.262", "Re 2.747 1.586 -2.267", "Re -0.002 -0.001 -4.551", "Re -1.384 -0.799 4.461", "Re -0.005 1.591 4.468", "Re 1.375 -0.800 4.468", "Re 4.122 2.380 0.008", "Re -0.002 -4.768 0.006", "Re -4.130 2.382 0.006", "Re 1.381 -4.019 2.219", "Re -2.790 3.206 2.219", "Re -1.384 -4.021 2.218", "Re -4.175 0.812 2.218"], "at_the_reference": ["Pb 0.000 0.000 0.000", "Re -1.382 -2.466 -0.016", "Re -2.827 0.036 -0.016", "Re 1.384 -2.466 -0.016", "Re -1.444 2.431 -0.016", "Re 1.446 2.432 -0.015", "Re 2.829 0.037 -0.015", "Re 1.407 0.812 2.323", "Re -0.005 -1.628 2.322", "Re -1.412 0.810 2.322", "Re 1.401 0.809 -2.332", "Re -0.006 -1.623 -2.332", "Re -1.409 0.807 -2.332", "Re 2.753 -1.595 2.204", "Re -0.005 3.182 2.204", "Re -2.763 -1.595 2.209", "Re 2.754 -1.596 -2.224", "Re -0.005 3.183 -2.224", "Re -2.766 -1.597 -2.228", "Re -0.003 -0.002 4.510", "Re -0.002 -0.001 -4.550", "Re -4.106 -2.370 -0.007", "Re 0.001 4.743 -0.007", "Re 4.108 -2.371 -0.007", "Re 1.377 -3.997 2.237", "Re -2.773 3.191 2.237", "Re 2.766 3.191 -2.251", "Re 4.146 0.800 -2.251", "Re -1.384 -3.999 2.235", "Re -4.155 0.801 2.235"]}, "notes_on_the_results": {"doubts": ["The two farthest sites differ by 0.039 eV, or 28% of the largest energy near the fault, so the reference is that uncertain."]}, "run_times": ["r²SCAN relaxation of the perfect crystal, in the DFT code (2 atoms): 23 s on 8 vCPUs (AMD EPYC).", "r²SCAN relaxation of a fault, with single points of it and of the perfect crystal, in the DFT code (12 atoms): 305 s on 16 vCPUs (AMD EPYC).", "a search of a guest's sites and forms on the learned potential PET-MAD (144 atoms): 71 s on 16 vCPUs (AMD EPYC).", "r²SCAN runs of the wide cell without a guest, in the DFT code, 2 runs (144 atoms): 228 to 672 s each on 16 vCPUs (AMD EPYC, AMD EPYC 9755).", "r²SCAN relaxation and single point of a guest at one site, in the DFT code, 5 runs (144 atoms): 2,817 to 3,698 s each on 16 vCPUs (AMD EPYC, Intel Xeon, Intel Xeon 6975P-C).", "PBEsol search for the perfect crystal's volume, in the DFT code (2 atoms): 11 s on 8 vCPUs (AMD EPYC).", "PBEsol single points on r²SCAN's structures, in the DFT code, 3 runs (144 atoms): 917 to 1,161 s each on 16 vCPUs (Intel Xeon 6975P-C).", "RPBE search for the perfect crystal's volume, in the DFT code (2 atoms): 14 s on 8 vCPUs (AMD EPYC).", "RPBE single points on r²SCAN's structures, in the DFT code, 3 runs (144 atoms): 991 to 1,386 s each on 16 vCPUs (AMD EPYC 9755, Intel Xeon 6975P-C)."]}